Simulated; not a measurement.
{"formula": "Lu3Al5O12", "space_group": "Ia-3d", "property": "point defect", "of": {"defect": "Zr on Lu's site"}, "method": {"name": "r²SCAN supercell at one k-point, searched from several starting structures in PBEsol, corrected for its size, and set against HSE06's band edges", "program": "VASP 6.6.1, with our DFT code for the band edges and the permittivity, and pydefect 0.10.1 for the correction", "known_error": "Twenty donors' levels were 0.15 eV from measured ones on average, but the seven deeper than 0.1 eV were 0.4 off and the worst 1.4; formation energies were 0.5 eV off for Schottky and Frenkel pairs, nearly all in halides, and a like calculation of neutral oxygen vacancies was 0.8 eV off."}, "notes": ["Charges from +1 to −1 were calculated, in a supercell of 80 atoms whose images lie 10.3 Å apart. There, at one mean-value k-point, away from Γ, VASP relaxed ten defect structures with PBEsol, and then, with r²SCAN, the best at each charge that the defect held. A relaxation stops, often at its first step in the second functional, once it is predicted to gain under 4 meV more in the first or 8 meV in the second, and that gain is counted. One that runs out of steps may have up to 50 meV left. The size correction (after Kumagai and Oba) uses a static permittivity of 11.7.", "Where Zr has a partly filled d or f shell, its levels are less sure, since r²SCAN misplaces such a shell.", "The remaining notes are on the crystal's structure and ground state.", "The gap in r²SCAN is typically 20 to 30% too narrow, by our tests."], "structure": {"cell": {"a": 11.898}, "sites": [["Lu", "24c", 0.125, 0, 0.25], ["Al", "16a", 0, 0, 0], ["Al", "24d", 0.375, 0, 0.25], ["O", "96h", 0.0298, 0.0522, 0.6495]], "relaxed_in": "r²SCAN", "starting_structure": "a calculated one from the Materials Project"}, "values": {"host_band_gap_eV": 6.64, "stable_charges": [1, 0, -1], "transition_levels": [{"charges": "+1/0", "above_valence_band_eV": 5.04, "below_conduction_band_eV": 1.6}, {"charges": "0/-1", "above_valence_band_eV": 6.39, "below_conduction_band_eV": 0.24}], "formation_energy_with_fermi_level_at_valence_band_top_eV": {"+1": -4.26, "0": 0.78, "-1": 7.17}, "formation_energy_with_fermi_level_in_mid_gap_eV": -0.94, "growth_for_these_energies": {"favours_the_defect": "most", "chemical_potentials_from_elements_at_0_K_eV": {"Zr": -0.85, "Lu": -2.14}, "in_equilibrium_with": ["solid Al₂O₃ from the Materials Project", "solid ZrAl₂ from the Materials Project", "solid ZrO₂ from the Materials Project"]}, "unpaired_electrons": {"+1": 0, "0": 1, "-1": 0}, "capture_of_a_carrier": {"charge_before": 0, "captures": "hole", "zero_phonon_line_eV": 5.04, "relaxation_energy_eV": 0.97, "mean_phonon_energy_meV": 73, "huang_rhys_factor": 13.3, "classical_barrier_to_nonradiative_capture_eV": 4.24, "emission_peak_if_radiative_eV": 4.07, "emission_width_at_300_K_eV": 0.67}}, "ground_state": {"method": "r²SCAN", "program": "our DFT code", "energy_above_hull_meV_per_atom": 0, "magnetic_order": "none"}, "notes_on_the_results": {"notes": ["Aligned by the mean electrostatic potential, HSE06's valence-band top lies 1.00 eV below r²SCAN's, and its conduction-band bottom 0.35 eV above r²SCAN's, whose gap is 5.29 eV with the supercell's settings. Unless it is said below, a deep level stays put while those edges move, so its depth changes by that edge's shift.", "At a charge of +1, it has 8 O at 2.19 to 2.32 Å, where Lu had 8 O at 2.28 to 2.40 Å. At a charge of 0, with one unpaired electron and 85% of the atoms' spin on one Zr, it has 8 O at 2.27 to 2.38 Å, where Lu had 8 O at 2.28 to 2.40 Å. At a charge of −1, it has 8 O at 2.31 to 2.42 Å, where Lu had 8 O at 2.28 to 2.40 Å.", "At a charge of 0 the defect can capture a hole from the valence-band top, which frees 5.04 eV. The atoms then move, by 1.8 amu^½ Å in mass-weighted distance, and give 0.97 eV to phonons, so the emission peaks at 4.07 eV. Of that relaxation, 0.43 eV is the correction for the cell's size, mostly for the ions' polarisation beyond it. The motion and its forces are only those within the cell. By the forces that set off that motion, the phonons' mean energy is 73 meV, and so the Huang–Rhys factor is 13. That makes the band 0.63 eV wide at half its height in the cold, and 0.67 eV at 300 K. The two states' parabolas cross 4.2 eV up, which is the classical barrier to capture without light. Any error in HSE06's gap passes into these energies. Stiff modes rule the phonons' mean energy, so the Huang–Rhys factor is a lower bound. This isn't the light of a transition within Zr's own d or f shells, which wasn't calculated. In our tests in GaN, this method's emission peaks were 0.15 to 0.9 eV too low.", "O₂ is taken as no richer than at 1000 K and 1 bar, and all else is at 0 K. With the Fermi level less than 4.26 eV above the valence-band top its energy is below zero, so it would form until it had pushed the Fermi level back.", "The level (0/−1) lies inside r²SCAN's own conduction band, and would leave the gap if it moved with that edge to HSE06's. By this method, the last electron at a charge of −1 is bound hardly more deeply, if at all, than one that traps itself in the perfect crystal, which gains perhaps 0.24 eV with its self-interaction avoided. So it may belong or pass to the host, and that charge may not be stable. Each charge's spin was chosen at a k-point that splits degenerate levels, and in PBEsol unless another came close there, so a higher one may be the true one. Only the nearest neighbours are listed, so longer bonds may be left out. HSE06 often makes so wide a gap too narrow, by a few tenths of an eV or, in the widest, by over 2 eV, so levels may lie further from one edge or both than is given, and one just inside the true gap may be missed. The edges' error also passes into the formation energies of charged states, and of those with a shallow or localised carrier."]}, "run_times": {"this_property": ["Our DFT code, r²SCAN single point (80 atoms, 3×3×3 k-mesh): 28 s on 4 vCPUs (Intel Xeon 6975P-C).", "Our DFT code, HSE06 single point (80 atoms, 2×2×2 k-mesh): 4.0 min on 16 vCPUs (Intel Xeon).", "Our DFT code, r²SCAN single point with band energies (80 atoms, 3×3×3 k-mesh, bands at 4 k-points): 29 s on 4 vCPUs (AMD EPYC).", "Our DFT code, r²SCAN DFPT Γ-point phonons, permittivity and Born charges with their ground state (80 atoms, 3×3×3 k-mesh, further k-points of its own for the field's response): 3.8 min on 16 vCPUs (AMD EPYC).", "pydefect, finite-size charge corrections, 12 runs: 2 to 3 s each on 4 vCPUs (Intel Xeon), summing to 25 s.", "Its runs, timed or not, include those on the perfect crystal, and any on an element, but not those behind its hull of competing phases."]}}